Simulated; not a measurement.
{"stack_from_the_bottom_up": "NiSi(010) | about 28 O atoms per nm² | NiSi(010)", "subject": "The electrical resistance and the adhesion of a join that holds foreign atoms, such as an etch, a precursor or the air leaves, as at the floor of a via in a chip's wiring.", "series": ["Conductors on both sides of about 28 O atoms per nm² (what changes is the conductor)", "O between two crystals of NiSi(010) (what changes is its amount)"], "method": {"structure": "Plane-wave PAW r²SCAN in our DFT code, at 0 K, with a smooth cutoff centred on 540 eV and no spin–orbit coupling. The slab has 142 atoms and 57 Å², with vacuum beyond it and a dipole correction. Its crystals share one plane lattice, at which each bulk was relaxed along the normal. Each lead's outer planes keep that bulk's spacing, and the upper ones move as one block. The rest was relaxed with 14 k-points in the plane and 0.2 eV of Gaussian smearing, without spin.", "search": "The learned potentials PET-MAD-XS and PET-MAD proposed forms, in 3,555 relaxations and short anneals. Those varied each crystal's translation and twin, the foreign atoms' places, those of a compound's unlike atoms, and the number of each lead's atoms at its face (by whole formula units), which come from or go to its bulk. The first, independent searches ended 0.31, 0.63, 0.83 and 1.34 J/m² over PET-MAD's lowest, and others went on from their forms, so a lower one may well exist. r²SCAN relaxed 12 forms, and the lowest that kept both leads' crystals whole is given. The faces, their orientation and the repeat were chosen, and the foreign atoms were kept at the join and from forming a gas's molecules, so their loss wasn't tried.", "resistance": "Landauer transmission at zero bias between two semi-infinite perfect crystals, from plane-wave PAW DFT in our DFT code, in r²SCAN, PBEsol and LAK (the meta-GGA of Lebeda, Aschebrock and Kümmel), all on one structure. The junction's potential comes from a slab of 238 atoms, with about 15 Å or more of each crystal, k-points that span 38 Å or more, a Gaussian smearing of 0.1 eV and no search for lower electronic states. Each crystal's potential comes from a bulk run of its own. The plane waves fade out smoothly around 540 eV in r²SCAN, 510 eV in PBEsol and 570 eV in LAK. The conductance per area, G, is averaged over the electrons' energies at 300 K, with the atoms at rest, and is summed over 899 inequivalent k-points in r²SCAN, which the program refined. With G₁ and G₂ the perfect crystals' ballistic conductances, the specific resistance is 1/G − (1/G₁ + 1/G₂)/2, a formula that takes the arriving electrons' directions to be randomised. 1 fΩ m² is 10⁻¹⁵ Ω m².", "adhesion": "The work of separation is the least that was found for a cut at the join, with the foreign atoms free to take any place on either face, so a fast crack may need more. The leads' atoms only relax after each such move, though that can rebuild a face. None comes from or goes to the bulk on parting, so the faces keep any vacancies of the join. The potentials relaxed 935 partings, and r²SCAN their best 5. Those came from two independent searches, whose works differed by 0.03 J/m² (2.8%). They tried other places for the foreign atoms only in cuts that ran among them or within about a plane of the nearest, though then from any depth, and only relaxed the other cuts. Each half keeps the stack's plane lattice, and was shaken and relaxed by r²SCAN, with no other search for reconstructions. The energies are single points with 30 k-points and 0.15 eV of smearing, extrapolated to none, each with a search for lower electronic states, which tries other magnetic orders in r²SCAN only. PBEsol and RPBE use r²SCAN's structures, scaled evenly to their own mean volume of the two leads."}, "checks_and_errors": {"resistance": "This method missed its lab check. On sharp joins of 27 pairs of elemental metals, the main method differed from the resistances measured in cold, mostly sputtered multilayers by a factor of 1.8 on average, with 16 too high, and several off by over threefold. A magnet counted by a quarter of the sum of its two spins' resistances. Without the 4 pairs that mix most in those samples the mean factor was 1.6. Where two pairs' measurements differ by over 75%, it ordered them rightly 83% of the time. Through a layer of h-BN it was many orders of magnitude under the one measurement, whose transferred sheet may not have been in clean contact. We found no usable measurement for a conducting liner, a residue or a compound's join. As a second code, SIESTA with TBtrans repeated 88 of our smaller junctions in PBEsol, on the same structures and by the same formula. Of those, 53 had a liner or residue, and 81 were drawn at random. It gave no result on 2 more. It hadn't finished 2 more. Our DFT code's whole resistance differed from SIESTA's by a median 1.9%, and by at most 17%.", "adhesion": "Works of adhesion missed our lab check, on 12 similar pairs, nearly all with Cu. Clean cells at 0 K differed from the measurements, most of which were made hot, by 99% of their size on average (10 too high).", "our_tests_of_these_stacks": "In 12 stacks, longer leads with refined k-points moved the resistance by under 4%, but by 9% through graphene. In eight, denser k-points moved the work by under 1%. The structure is far less sure. Nearly tied forms have differed twofold in resistance. In ten such joins a repeat of 1.6 to 2 times the area, with nearly the same amount, changed the resistance by a median 11% and by up to 33%. It changed the work by a median 11% and by up to 43%, except that the weakest join's doubled. Those changes include any misses of the searches. In 12 drawn at random, a search of twice the effort from another seed ended over 0.01 J/m² lower twice and higher twice, by up to 0.09 J/m² (about 4% of a typical work). ", "limits": "A join with foreign atoms is in the lowest form that was found with the conductors' faces free to rearrange, and not as a process would leave it. Leads of one conductor are aligned or twinned, so their clean join has no ordinary grain boundary and little or no resistance, whereas two conductors' has its own. The repeat is too small for wide islands. Semilocal functionals can make an oxide or a halide conduct too well."}, "layers_in_r²SCAN": {"lower NiSi": {"crystal": "MnP type", "axes_of_its_indices_A": [5.1, 3.3, 5.6], "surface_cells": 2, "principal_strains_in_the_plane_percent": [0.0, 0.0], "strain_along_the_normal_percent": 0.0}, "O": {"atoms": {"O": 16}, "atoms_per_nm2": 28.1, "range_of_their_heights_A": 5.07}, "upper NiSi": {"crystal": "MnP type", "axes_of_its_indices_A": [5.1, 3.3, 5.6], "surface_cells": 2, "principal_strains_in_the_plane_percent": [0.0, 0.0], "strain_along_the_normal_percent": 0.0, "least_angle_between_its_closest_rows_and_those_of_the_crystal_below_deg": 0}, "the_conductor's_atoms_at_the_join_beyond_two_perfect_faces": 14}, "resistance": {"by_method": {"r²SCAN": {"specific_resistance_fOhm_m2": 985, "conductance_per_fOhm_m2": 0.001014, "perfect_crystal's_ballistic_conductance_per_fOhm_m2": 0.562, "percent_of_channels_reflected": 99.8, "program's_estimate_of_the_k_sum's_error_in_the_conductance_percent": 1.0}, "PBEsol": {"specific_resistance_fOhm_m2": 688, "conductance_per_fOhm_m2": 0.00145, "perfect_crystal's_ballistic_conductance_per_fOhm_m2": 0.573, "percent_of_channels_reflected": 99.7, "program's_estimate_of_the_k_sum's_error_in_the_conductance_percent": 1.0}, "LAK": {"specific_resistance_fOhm_m2": 881, "conductance_per_fOhm_m2": 0.001133, "perfect_crystal's_ballistic_conductance_per_fOhm_m2": 0.558, "percent_of_channels_reflected": 99.8, "program's_estimate_of_the_k_sum's_error_in_the_conductance_percent": 1.0}}, "range_across_methods_as_percent_of_their_mean": 34.9, "what_it_adds_to_a_via_of_10_by_10_nm_in_r²SCAN_ohm": 9850}, "adhesion": {"the weakest cut": {"work_of_separation_J_m2": {"r²SCAN": 0.89, "PBEsol": 0.86, "RPBE": 0.7}, "O_atoms_on_each_half": {"lower": 16, "upper": 0}, "outer_layers_of_each_relaxed_half_ending_at_its_face": {"lower": "4 O + 1 Si / 2 Si / 12 O + 5 Si (over 2.5 Å)", "upper": "7 Ni + 3 Si (over 0.9 Å) / 7 Ni + 5 Si (over 1.6 Å)"}, "work_functions_of_the_parted_faces_in_r²SCAN_eV": {"lower half": 5.45, "upper half": 4.94}}}, "other_low_forms": [{"r²SCAN_energy_over_the_given_form_J_m2": 0.014, "the_conductor's_atoms_at_the_join_beyond_two_perfect_faces": 12, "r²SCAN_specific_resistance_fOhm_m2": 1410, "doubts": ["Some of these results are doubtful; see the notes after them."], "notes_on_the_results": {"doubts": ["In r²SCAN: under 1% of the channels pass, so this is tunnelling, for which the method gives only trends and orders of magnitude."]}}, {"r²SCAN_energy_over_the_given_form_J_m2": 0.048, "the_conductor's_atoms_at_the_join_beyond_two_perfect_faces": 16, "r²SCAN_specific_resistance_fOhm_m2": 2970, "doubts": ["Some of these results are doubtful; see the notes after them."], "notes_on_the_results": {"doubts": ["In r²SCAN: under 1% of the channels pass, so this is tunnelling, for which the method gives only trends and orders of magnitude."]}}], "with_copper_for_comparison": {"Cu(111) | about 28 O atoms per nm² | Cu(111)": {"specific_resistance_fOhm_m2": {"r²SCAN": 71.8, "PBEsol": 53.6, "LAK": 84.1}, "work_of_separation_J_m2": {"r²SCAN": 1.22, "PBEsol": 1.03, "RPBE": 0.43}, "notes": ["On parting, 21 Cu of the leads moved by over 1 Å (up to 3.6), and the work includes whatever that rebuilding gains."]}}, "bonds_and_charges_in_r²SCAN": {"O": {"its_atoms": {"O": {"atoms": 16, "mean_bader_charge_e": -1.68}}, "their_neighbours": {"O-O": {"shortest_A": 2.48}, "O-Si": {"shortest_A": 1.6, "within_2.12_A": {"for_each_atom": 2.0, "mean_A": 1.63}}, "O-Ni": {"shortest_A": 2.03, "within_2.35_A": {"for_each_atom": 0.1, "mean_A": 2.03}}}, "the_leads'_atoms_within_its_range_of_heights": {"Si": {"atoms": 6, "mean_bader_charge_e": 3.36}}, "the_leads'_atoms_that_it_touches_beyond_that_range": {"Si": {"atoms": 7, "mean_bader_charge_e": 1.4}, "Ni": {"atoms": 1, "mean_bader_charge_e": -0.21}}}, "the leads' deeper relaxed planes": {"lower NiSi": {"Si": {"atoms": 12, "mean_bader_charge_e": 0.61}, "Ni": {"atoms": 12, "mean_bader_charge_e": -0.55}}, "upper NiSi": {"Ni": {"atoms": 13, "mean_bader_charge_e": -0.49}, "Si": {"atoms": 12, "mean_bader_charge_e": 0.59}}}, "net_bader_charge_e_per_nm2": {"O": -47.3}}, "notes": ["From the bottom up, the repeat's layers of atoms around the O are 4 Ni + 4 Si / 5 Ni + 4 Si (over 1.0 Å) / 2 O / 1 O / 8 O + 5 Si (over 2.1 Å) / 5 O + 1 Si (over 1.1 Å) / 7 Ni + 5 Si (over 1.6 Å) / 7 Ni + 4 Si (over 1.7 Å), with 1.7, 1.7, 0.7, 1.6, 2.1, 2.3 and 2.2 Å between their mean heights. One plane there is crossed by no bond of under 2.6 Å between the leads' atoms.", "On parting, 11 Si + 5 Ni of the leads moved by over 1 Å (up to 2.7), and the work includes whatever that rebuilding gains.", "In r²SCAN, PBEsol and LAK: under 1% of the channels pass, so this is tunnelling, for which the method gives only trends and orders of magnitude."], "structure": {"about": "The relaxed slab. Its first 24 atoms and its next 24 are perfect crystal, which the lower and the upper lead continue.", "cell_A": [[7.5598, 0.0, 0.0], [0.6486, 7.5319, 0.0], [0.0, 0.0, 44.0]], "atoms_A": [["Si", 5.684, 3.922, 9.844], ["Si", 1.579, 0.156, 9.844], ["Si", 6.043, 0.783, 9.844], ["Si", 2.587, 4.549, 9.844], ["Ni", 2.607, 2.285, 9.844], ["Ni", 6.711, 6.051, 9.844], ["Ni", 4.482, 7.474, 9.844], ["Ni", 0.377, 3.708, 9.844], ["Si", 4.124, 1.502, 8.172], ["Si", 0.668, 5.268, 8.172], ["Si", 5.132, 5.896, 8.172], ["Si", 1.027, 2.13, 8.172], ["Ni", 6.333, 2.343, 8.172], ["Ni", 2.878, 6.109, 8.172], ["Ni", 0.0, 0.0, 8.172], ["Ni", 4.104, 3.766, 8.172], ["Si", 5.684, 3.922, 6.5], ["Si", 1.579, 0.156, 6.5], ["Si", 6.043, 0.783, 6.5], ["Si", 2.587, 4.549, 6.5], ["Ni", 2.607, 2.285, 6.5], ["Ni", 6.711, 6.051, 6.5], ["Ni", 4.482, 7.474, 6.5], ["Ni", 0.377, 3.708, 6.5], ["Ni", 7.83, 4.108, 32.222], ["Ni", 3.726, 0.342, 32.222], ["Ni", 1.496, 1.765, 32.222], ["Ni", 5.601, 5.531, 32.222], ["Si", 3.347, 5.744, 32.222], ["Si", 6.803, 1.978, 32.222], ["Si", 3.706, 2.606, 32.222], ["Si", 7.811, 6.372, 32.222], ["Ni", 3.997, 4.166, 33.894], ["Ni", 7.452, 0.4, 33.894], ["Ni", 5.223, 1.823, 33.894], ["Ni", 1.768, 5.589, 33.894], ["Si", 1.787, 3.325, 33.894], ["Si", 5.891, 7.091, 33.894], ["Si", 2.146, 0.186, 33.894], ["Si", 6.251, 3.952, 33.894], ["Ni", 7.83, 4.108, 35.566], ["Ni", 3.726, 0.342, 35.566], ["Ni", 1.496, 1.765, 35.566], ["Ni", 5.601, 5.531, 35.566], ["Si", 3.347, 5.744, 35.566], ["Si", 6.803, 1.978, 35.566], ["Si", 3.706, 2.606, 35.566], ["Si", 7.811, 6.372, 35.566], ["Si", 2.713, 4.529, 16.353], ["Si", 1.78, 0.623, 17.226], ["Si", 5.793, 4.042, 16.463], ["Si", 2.817, 4.9, 20.925], ["Ni", 2.66, 2.324, 16.186], ["Ni", 6.733, 6.047, 16.194], ["Ni", 4.356, 7.411, 16.242], ["Ni", 0.497, 3.843, 16.235], ["Si", 4.183, 1.487, 14.821], ["Si", 0.734, 5.4, 14.686], ["Si", 5.091, 5.852, 14.76], ["Si", 0.962, 2.113, 14.865], ["Ni", 6.288, 2.328, 15.042], ["Ni", 2.894, 6.103, 14.588], ["Ni", 7.508, 0.126, 14.931], ["Ni", 4.17, 3.749, 14.804], ["Si", 5.706, 3.892, 13.161], ["Si", 1.525, 0.207, 13.217], ["Si", 6.081, 0.807, 13.223], ["Si", 2.589, 4.489, 13.135], ["Ni", 2.605, 2.265, 13.198], ["Ni", 6.701, 6.061, 13.141], ["Ni", 4.489, 7.499, 13.158], ["Ni", 0.375, 3.69, 13.173], ["Si", 4.134, 1.5, 11.511], ["Si", 0.656, 5.274, 11.506], ["Si", 5.117, 5.892, 11.504], ["Si", 1.032, 2.127, 11.512], ["Ni", 6.338, 2.342, 11.504], ["Ni", 2.86, 6.116, 11.538], ["Ni", 7.552, 0.012, 11.498], ["Ni", 4.103, 3.755, 11.493], ["Ni", 7.037, 5.94, 26.58], ["Ni", 3.509, 1.701, 26.154], ["Ni", 1.257, 1.648, 25.347], ["Ni", 5.892, 2.105, 25.483], ["Si", 3.556, 0.906, 21.934], ["Si", 7.362, 2.641, 23.965], ["Si", 3.618, 5.936, 23.85], ["Si", 7.42, 5.603, 23.996], ["Ni", 3.967, 4.081, 27.447], ["Ni", 7.369, 0.597, 27.289], ["Ni", 5.233, 2.023, 27.818], ["Ni", 1.793, 5.44, 27.354], ["Si", 1.83, 3.119, 27.096], ["Si", 5.095, 0.125, 26.826], ["Si", 1.976, 0.209, 27.064], ["Si", 6.221, 3.888, 27.081], ["Ni", 7.866, 4.112, 28.846], ["Ni", 3.671, 0.313, 28.807], ["Ni", 1.506, 1.703, 28.928], ["Ni", 5.643, 5.532, 28.765], ["Si", 3.39, 5.764, 28.862], ["Si", 6.934, 2.047, 29.08], ["Si", 3.548, 2.596, 29.06], ["Si", 7.803, 6.416, 28.803], ["Ni", 3.986, 4.198, 30.599], ["Ni", 7.465, 0.369, 30.583], ["Ni", 5.227, 1.834, 30.546], ["Ni", 1.769, 5.609, 30.509], ["Si", 1.737, 3.347, 30.574], ["Si", 5.871, 7.076, 30.469], ["Si", 2.176, 0.159, 30.548], ["Si", 6.259, 4.045, 30.517], ["O", 2.028, 0.849, 21.401], ["Si", 5.705, 0.174, 19.698], ["O", 7.524, 5.299, 22.348], ["O", 5.841, 6.213, 19.326], ["Si", 5.493, 4.639, 19.435], ["Ni", 5.422, 4.574, 24.915], ["O", 4.162, 4.332, 20.275], ["O", 7.144, 0.193, 20.447], ["O", 6.735, 3.918, 20.149], ["O", 7.294, 2.675, 22.35], ["Ni", 2.861, 4.162, 25.273], ["O", 4.401, 7.265, 23.07], ["O", 1.64, 3.799, 20.886], ["O", 3.86, 2.297, 22.702], ["O", 1.506, 0.964, 18.813], ["O", 5.864, 1.019, 18.312], ["O", 2.335, 6.18, 20.058], ["O", 4.596, 0.784, 20.705], ["Ni", 0.404, 4.01, 25.496], ["Si", 7.69, 3.956, 21.43], ["O", 3.085, 5.259, 22.459], ["Si", 1.182, 0.177, 20.191], ["O", 5.234, 3.955, 18.0], ["Ni", 1.829, 6.422, 25.159], ["Ni", 5.709, 7.094, 24.61], ["Si", 5.834, 0.67, 16.686], ["Si", 4.167, 2.754, 24.24], ["Ni", 4.071, 6.238, 26.322], ["Ni", 1.5, 6.236, 16.753], ["Si", 7.113, 0.296, 24.85]]}, "run_times": ["r²SCAN relaxation of a bulk crystal, in our DFT code (8 atoms): 35 s on 16 vCPUs (AMD EPYC).", "r²SCAN relaxation of the bulk crystals on their common plane lattice, in our DFT code (8 atoms): 39 s on 16 vCPUs (AMD EPYC).", "search for the stack's forms with the learned potentials PET-MAD-XS and PET-MAD, 13 runs (130 to 146 atoms): 2,092 to 10,586 s each on 16 vCPUs (AMD EPYC, Intel Xeon).", "r²SCAN relaxation of the stack, in our DFT code, 12 runs (138 to 146 atoms): 18 to 97 s each on one H200.", "r²SCAN single point of a strained bulk crystal, in our DFT code (8 atoms): 70 s on 16 vCPUs (AMD EPYC).", "r²SCAN single point, in our DFT code, 5 runs (62 to 144 atoms): 33 to 78 s each on one H200.", "search for the weakest cut with the learned potentials PET-MAD-XS and PET-MAD, 2 runs (142 atoms): 814 to 935 s each on 16 vCPUs (AMD EPYC, Intel Xeon).", "r²SCAN relaxation of one of the parted halves, in our DFT code, 10 runs (56 to 86 atoms): 12 to 21 s each on one H200.", "PBEsol relaxation of a bulk crystal, in our DFT code (8 atoms): 40 s on 16 vCPUs (AMD EPYC).", "PBEsol single point, in our DFT code, 3 runs (62 to 142 atoms): 17 to 34 s each on one H200.", "RPBE relaxation of a bulk crystal, in our DFT code (8 atoms): 20 s on 16 vCPUs (AMD EPYC).", "RPBE single point, in our DFT code, 3 runs (62 to 142 atoms): 17 to 36 s each on one H200.", "r²SCAN transmission in our DFT code, 6 runs (236 to 240 atoms): 96 to 629 s each on one H200.", "PBEsol transmission in our DFT code, 2 runs (238 atoms): 80 to 343 s each on one H200.", "LAK transmission in our DFT code, 2 runs (238 atoms): 118 to 563 s each on one H200."]}